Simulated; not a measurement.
{"formula": "Pd2CuAu", "space_group": "R3m", "property": "orbital make-up of the electronic states", "method": {"name": "r²SCAN, with Löwdin's projections of the states", "program": "our DFT code", "known_error": "In our tests on 61 crystals, our DFT code and VASP agreed within 0.05 eV on a centre and 1 point on a share nine times in ten, but another choice of orbitals often changes a share by 10 to 60% of itself, and typically moves a centre by 0.1 eV, or by 0.3 for an early metal's d and 0.7 for a metal's p."}, "notes": ["Our DFT code projects the states on free atoms' orbitals, made orthogonal by Löwdin's method, and our own script averages over energy, so counts and shares are approximate.", "A shell's centre is the mean energy of the middle 80% of its filled states, over all its element's atoms, and its marks are the means around their 10% and 90% points. Its count includes its share of the bonds, so a formally empty shell has one too.", "Energies are from the Fermi level, and states are counted down to −12 eV. A shell may have gaps between its marks, so its centre is a mean and needn't be a level. Weight in a distant band can pull a mark far out, and the centre too.", "Densities of states are of both spins, and are converged to about 5%, except beside narrow peaks and in dips. Those at the Fermi level are averaged over about 0.1 eV, so beside a steep edge they take in its tail.", "The rest of the states lies in shells that aren't named, such as most elements' outer s, or in no orbital, as between the atoms. Most metals' empty p shells aren't projected on, so their neighbours' counts and shares take in part of that weight.", "These states are calculated without spin–orbit coupling, which would split Au 5d."], "caution": "The crystal's structure or ground state is in some doubt; see the notes after the results.", "structure": {"cell": {"a": 2.78, "c": 26.653}, "sites": [["Pd", "3a", 0, 0, 0], ["Pd", "3a", 0, 0, 0.1797], ["Cu", "3a", 0, 0, 0.5897], ["Au", "3a", 0, 0, 0.7568]], "relaxed_in": "r²SCAN", "starting_structure": "a calculated one from the Alexandria database"}, "values": {"filled_shells": {"Pd 4d": {"electrons_per_atom": 9.4, "centre_eV": -2.37, "lower_mark_eV": -4.5, "upper_mark_eV": -0.6}, "Cu 3d": {"electrons_per_atom": 9.8, "centre_eV": -2.04, "lower_mark_eV": -3.6, "upper_mark_eV": -0.8}, "Au 5d": {"electrons_per_atom": 9.7, "centre_eV": -4.18, "lower_mark_eV": -6.1, "upper_mark_eV": -1.6}}, "states_at_the_fermi_level_per_eV_per_atom": 0.53, "mean_states_per_eV_per_atom_in_ranges_from_the_fermi_level": {"−1.5 to 0 eV": 1.81, "−0.3 to 0 eV": 0.67, "0 to 0.3 eV": 0.37, "0 to 1.5 eV": 0.3}, "shares_at_the_fermi_level_percent": {"Pd 4d": 71, "Cu 3d": 7, "Au 5d": 3, "the rest": 18}, "states_at_the_fermi_level_per_eV_per_atom_of_its_element": {"Pd 4d": 0.76, "Cu 3d": 0.16, "Au 5d": 0.068}}, "ground_state": {"method": "r²SCAN", "program": "our DFT code", "energy_above_hull_meV_per_atom": 56, "magnetic_order": "none"}, "notes_on_the_results": {"notes": ["Within 1.5 eV of the Fermi level the density of states, per eV and atom and averaged over about 0.1 eV, is highest (2.63) at −1.20 eV. Within 1.5 eV of the Fermi level it is lowest (0.27) at the upper end of that range.", "The remaining notes are on the crystal's structure and ground state.", "Another structure of this formula, one from Alexandria in space group P4/mmm, lies 44 meV per atom below the crystal."]}, "run_times": {"this_property": ["Our DFT code, r²SCAN single point with density of states (4 atoms, 15×15×15 k-mesh, 27×27×27 k-mesh for the density of states): 35 s on 16 vCPUs (Intel Xeon)."]}}